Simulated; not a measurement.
{"formula": "TiV2W", "space_group": "F-43m", "property": "magnetic ground state among collinear orders", "method": {"name": "r²SCAN", "program": "dft", "known_error": "On metals of V to Ni other than oxides and halides in our tests, it told rightly whether a magnet has a net moment or is an antiferromagnet in 82 of 96, made strong magnets' net moments 14% too large on average, and gave moments to 13 of 22 that have no magnetic order. Its competing phases and elements may have used any of our builds. Put on one zero, their energies agreed within 0.13 meV per atom in nine of ten, but about one magnetic run in fifty ended in another state."}, "notes": ["The moments are spins alone, and a site's is that within a sphere whose radius is about 0.4 of its atom's shortest bond.", "A label such as V1 counts that element's sites, in the structure's order.", "The values with spin–orbit coupling rest on a further run, with no atom moved and the spins started along c. All the others leave it out.", "Plain r²SCAN's moments in the antiferromagnetic metals that we tested were about right where the measured ones are large, but 1 to 2 μB too high where those are about 2 μB or less. Plain r²SCAN also gives moments, small or large, to many metals that have no magnetic order.", "r²SCAN's large moments on V made several metals' volumes over 5% too large in our tests."], "caution": "Some of these results are doubtful; see the notes after them.", "structure": {"cell": {"a": 6.21}, "sites": [["Ti", "4a", 0, 0, 0], ["V", "4b", 0.5, 0.5, 0.5], ["V", "4c", 0.25, 0.25, 0.25], ["W", "4d", 0.75, 0.75, 0.75]], "relaxed_in": "r²SCAN", "starting_structure": "a calculated one from the Open Quantum Materials Database"}, "values": {"magnetic_order": "antiferromagnetic", "kind_of_order_is_decided_in_this_method": true, "net_moment_μB_per_formula_unit": 0.0, "site_moments_μB": {"Ti": [0.05, -0.05], "V1": [0.37, -0.37], "V2": [1.68, -1.68], "W": [0.08, -0.08]}, "with_spin_orbit": {"sizes_of_spin_moments_μB": {"V": {"from": 0.37, "to": 1.67}}}, "without_it_on_the_same_k_points": {"sizes_of_spin_moments_μB": {"V": {"from": 0.38, "to": 1.68}}}, "list_of_orders": [{"order": "the ground state's order (spins opposed in half of the V2–V2 pairs at 4.39 Å)", "energy_meV_per_magnetic_atom": -25}, {"order": "parallel spins on V2 with V1 opposed", "energy_meV_per_magnetic_atom": 0}, {"order": "spins opposed in 2/3 of the V2–V2 pairs at 4.39 Å", "energy_meV_per_magnetic_atom": 54}, {"order": "no moments", "energy_meV_per_magnetic_atom": 194}]}, "ground_state": {"method": "r²SCAN", "program": "dft", "energy_above_hull_meV_per_atom": 56}, "notes_on_the_results": {"notes": ["By their coarse meshes of k-points, the list's energies can be several meV off.", "Another structure of this formula, one built by analogy with a form of TiWMn₂, in space group Fm-3m, lies 32 meV per atom below the crystal.", "Spins are opposed in half of the V2–V2 pairs at 4.39 Å and in all at 6.21 Å. The spins form alternating (111) layers, 3.6 Å apart.", "This is the lowest state found from nine collinear starts. The list's distances and energies, per magnetic atom, are from rougher runs with fewer k-points, on the structure relaxed from parallel spins. With the two compared states relaxed and with the full k-points, this state lies 33 meV per magnetic atom below the state whose large V spins are parallel. The atoms that count as magnetic here are half of the V.", "In its magnetic order, a distortion strains the crystal by up to 1.0% and shifts atoms by up to 0.01 Å, which is averaged out in the structure that is given."]}}